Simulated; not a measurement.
{"formula": "BiInS2", "space_group": "R3m", "property": "refractive index and optical absorption", "method": {"name": "r²SCAN with spin–orbit coupling, by independent particles, with the shift that would give HSE06's gap without the coupling, and without excitons, local fields or phonons", "program": "dft", "known_error": "In our tests it missed 15 measured gaps of compounds of Tl, Pb or Bi by 0.4 eV on average, mostly too low, and eight refractive indices were 4% too high."}, "notes": ["Each transition is smeared by 0.1 eV, which limits how well an onset is placed.", "The remaining notes are on the crystal's structure and ground state.", "The ground state's two gaps alone don't show whether spin–orbit coupling has inverted the bands.", "Without spin–orbit coupling, the gap in r²SCAN+rVV10 of a compound of Pb, Bi or Po can be far wider than the real one, as it is in PbTe and Bi₂Te₃.", "With spin–orbit coupling a gap in r²SCAN+rVV10 is usually too narrow, unless the bands are inverted, so it needn't be nearer the real one than the gap without."], "caution": "Some of these results are doubtful; see the notes after them.", "structure": {"cell": {"a": 4.005, "c": 23.126}, "sites": [["Bi", "3a", 0, 0, 0], ["In", "3a", 0, 0, 0.1786], ["S", "3a", 0, 0, 0.3982], ["S", "3a", 0, 0, 0.5892]], "relaxed_in": "r²SCAN+rVV10", "starting_structure": "a calculated one from the Alexandria database"}, "values": {"refractive_index_at_long_wavelengths": 4.33, "electronic_permittivity": 18.7, "refractive_index_at_589_nm": 4.03, "refractive_index_at_589_nm_by_polarisation": {"across c": 4.11, "along c": 3.9}, "birefringence_at_long_wavelengths": 0.152, "birefringence_at_589_nm": 0.21, "abbe_number": null, "onset_of_direct_absorption_at_1_per_μm_eV": 0.34, "onset_above_band_gap_eV": 0.01, "onset_of_direct_absorption_at_10_per_μm_eV": 1.33, "direct_absorption_at_589_nm_per_μm": 46, "efficiency_of_an_ideal_solar_cell_0.5_μm_thick_by_direct_absorption_percent": 6.1}, "ground_state": {"method": "r²SCAN+rVV10", "program": "dft", "energy_above_hull_meV_per_atom": 181, "magnetic_order": "none"}, "notes_on_the_results": {"notes": ["Every transition is moved up by 0.13 eV, which without the coupling would make the least direct gap 0.97 eV, as in HSE06. The coupling narrows r²SCAN's least direct gap by 0.64 eV, to 0.20 eV, which the shift makes 0.33 eV. It narrows r²SCAN's band gap by 0.64 eV, and the same change turns the 0.97 eV in HSE06 into 0.33 eV.", "The polarisations' onsets lie close together: their spread, from where one reaches 1 per μm to where all do, is 0.03 eV.", "Up to 7 eV, the mean ε₂, smoothed by 0.1 eV, has peaks of 2.8 at 0.5 eV, 17 at 2.0 eV and 19 at 3.6 eV.", "Light of 589 nm lies above the direct gap, so the index there is the real part of a complex one, which we haven't tested and which can change fast with the wavelength. The mean index doesn't rise from 656 nm to 486, where it is 4.51 and 3.74, so it has no Abbe number.", "Sunlight (AM1.5G) offers 68.3 mA/cm² above the band gap of 0.33 eV, of which a film 500 nm thick on a mirror, with no reflection at its front, absorbs 65.2. With only the radiative loss of a perfect absorber with that gap, a film's efficiency would be 6.1%.", "Without the coupling, by the same functional and shift, absorption would reach 1 per μm at 1.07 eV, which is 0.10 eV above its band gap of 0.97 eV; the spread between polarisations would be 0.17 eV; at 589 nm the absorption would be 29 per μm and the index 4.64; a film's efficiency would be 27.5%.", "Local fields would lower the index and the absorption most for light polarised perpendicular to its layers. In our tests on four layered semiconductors, that index less the one within the layers was 0.2 to 0.6 too high, so a large birefringence may be half the real one, and a small one many times too small or of the wrong sign. The coupling could be strong enough here to have inverted the bands, which this crystal's symmetry wouldn't show. If it has, this isn't an ordinary insulator's spectrum.", "The remaining notes are on the crystal's structure and ground state.", "Another structure of this formula, one from Alexandria in space group P2_1/m, lies 151 meV per atom below the crystal."]}, "run_times": {"this_property": ["r²SCAN single point, 2 runs (4 atoms): 4 s (100 k-points) and 7 s (432 k-points) on 4 vCPUs (AMD EPYC).", "r²SCAN single point with band energies, 3 runs (4 atoms, 256 k-points): from 5 s (bands at 15 k-points) to 9 s (bands at 150 k-points) on 4 vCPUs (AMD EPYC), summing to 20 s.", "HSE06 single point with band energies (4 atoms, 196 k-points, bands at 5 k-points): 18 s on 16 vCPUs (AMD EPYC).", "r²SCAN+SOC single point with band energies (4 atoms, 196 k-points, with a search for the band edges over many further k-points): 8 s on 16 vCPUs (AMD EPYC).", "r²SCAN+SOC ground state and band symmetries (4 atoms, 6×6×6 k-mesh): 11 s on 16 vCPUs (AMD EPYC).", "r²SCAN+SOC single point with independent-particle optics (4 atoms, 400 k-points, 25,600-point k-mesh for the optics, 80 bands): 4.2 min on 16 vCPUs (AMD EPYC).", "r²SCAN single point with independent-particle optics (4 atoms, 400 k-points, 25,600-point k-mesh for the optics, 40 bands): 60 s on 16 vCPUs (AMD EPYC).", "r²SCAN single point with independent-particle optics (4 atoms, 392 k-points, 40 bands, k·p interpolation between the k-points): 20 s on 4 vCPUs (AMD EPYC).", "Together these used 96 vCPU-minutes."]}}